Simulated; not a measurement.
{"formula": "BaNbRhAs2", "space_group": "I-4m2", "property": "plasma frequency and Fermi velocity", "method": {"name": "r²SCAN", "program": "The DFT code and BoltzTraP2 26.3.1", "known_error": "In our tests on 28 metals, its plasma frequencies missed the measured ones by 13% in the median and were mostly too high, most of all in the magnets Fe and FeSn, at 1.7 and 2.6 times the measured."}, "notes": ["BoltzTraP2 interpolated the bands from 1183 irreducible k-points. The sums over the Fermi surface are at 300 K, without spin–orbit coupling. The plasma frequency is Drude's, unscreened. All electrons are taken to have one mean free path λ, which isn't calculated. Correlations that make electrons heavier are left out."], "structure": {"cell": {"a": 4.099, "c": 13.585}, "sites": [["Ba", "2a", 0, 0, 0], ["Nb", "2c", 0, 0.5, 0.25], ["Rh", "2d", 0, 0.5, 0.75], ["As", "4e", 0, 0, 0.3618]], "relaxed_in": "r²SCAN", "starting_structure": "a calculated one from the Alexandria database"}, "values": {"plasma_frequency_eV": 1.93, "rms_fermi_velocity_1e5_m_per_s": 2.42, "resistivity_times_mean_free_path_1e-16_ohm_m2": 33.8, "lowest_plasma_frequency_eV": 1.31, "highest_plasma_frequency_eV": 2.17, "resistivity_times_mean_free_path_along_best_axis_1e-16_ohm_m2": 27.9, "resistivity_times_mean_free_path_along_worst_axis_1e-16_ohm_m2": 58.3}, "ground_state": {"method": "r²SCAN", "program": "dft", "energy_above_hull_meV_per_atom": 25, "magnetic_order": "none"}, "notes_on_the_results": {"notes": ["The plasma frequency is 2.17 eV in the ab plane and 1.31 along c, with a root mean square of 1.93. On their own k-mesh, these sums have 0.55 states per eV and atom at the Fermi level.", "The resistivity times λ is 27.9 × 10⁻¹⁶ Ω m² in the ab plane and 58.3 along c, with a harmonic mean of 33.8."]}, "run_times": {"this_property": ["r²SCAN single point with band energies, 5 runs (5 atoms, 400 k-points): from 14 s (bands at 87 k-points) to 28 s (bands at 320 k-points) on 4 vCPUs (AMD EPYC), summing to 2.0 min.", "r²SCAN single point with band energies, 2 runs (5 atoms, 400 k-points): 12 s (bands at 525 k-points) and 14 s (bands at 1,183 k-points) on 16 vCPUs (AMD EPYC).", "BoltzTraP2, band interpolation and Boltzmann transport, 4 runs (5 atoms, 5 bands): from 3 s (87 irreducible k-points) to 15 s (1,183 irreducible k-points) on 4 vCPUs (Intel Xeon), summing to 26 s.", "Together these used 17 vCPU-minutes."]}}